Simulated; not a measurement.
{"formula": "Tl2(SeH)I", "space_group": "P2_1/m", "property": "band gap", "method": {"name": "HSE06, without phonons or spin–orbit coupling, but for the values that name the coupling", "program": "dft", "known_error": "In our tests on ten halides of Tl or Pb, HSE06 without spin–orbit coupling missed the measured gap by 0.3 eV on average, either way."}, "notes": ["HSE06's band edges were sought on its k-mesh, at points where the ground state's bands lie at or near their edges, and where its own levels pointed to a narrower gap. So a place that symmetry doesn't fix is usually taken from those bands, and is only rough.", "The change that spin–orbit coupling makes to the gap is from HSE06 made self-consistent with it.", "In our tests on five halides of Tl or Pb, HSE06's gap with the coupling was 0.4 to 1.0 eV narrower than the measured one.", "Coordinates of k are in the reciprocal axes of the conventional cell."], "structure": {"cell": {"a": 6.687, "b": 4.85, "c": 9.454, "beta": 108.09}, "sites": [["Tl", "2e", 0.2109, 0.25, 0.0595], ["Tl", "2e", 0.2252, 0.25, 0.4993], ["H", "2e", 0.9355, 0.25, 0.7079], ["Se", "2e", 0.7127, 0.25, 0.7028], ["I", "2e", 0.7289, 0.25, 0.2008]], "relaxed_in": "r²SCAN+rVV10", "starting_structure": "a calculated one from the Alexandria database"}, "values": {"band_gap_eV": 2.12, "gap_type": "direct", "valence_top_at": "near k = (0.47, 0.39, 0)", "conduction_bottom_at": "near k = (0.47, 0.39, 0)", "least_direct_gap_eV": 2.12, "band_gap_with_spin_orbit_eV": 1.88, "least_direct_gap_with_spin_orbit_eV": 1.88}, "ground_state": {"method": "r²SCAN+rVV10", "program": "dft", "energy_above_hull_meV_per_atom": 14, "band_gap_eV": 1.87, "band_gap_with_spin_orbit_eV": 1.59, "magnetic_order": "none"}, "run_times": {"this_property": ["HSE06 single point with band energies, 2 runs (10 atoms): 12 s (12 k-points, bands at 3 k-points) and 29 s (36 k-points, bands at 7 k-points) on 16 vCPUs (Intel Xeon).", "HSE06+SOC single point with band energies (10 atoms, 12 k-points, bands at 3 k-points): 71 s on 16 vCPUs (Intel Xeon).", "Together these used 30 vCPU-minutes."]}}